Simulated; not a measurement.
{"film": "amorphous GeS₂", "gas": "Kr", "method": "Plane-wave PAW DFT in VASP 6.6.1, at Γ, in fixed periodic cells with one neutral molecule or atom of the gas. The learned potential PET-MAD-S 1.6, with D3, proposed the sites and paths, and chose the optimiser's steps. Any structure here was then relaxed on r²SCAN+rVV10's own forces, with a cutoff of 400 eV and VASP's standard PAW datasets for most non-metals. Those settings also gave the vibrations, and leave multiple bonds such as N₂'s about 1% too long. Energies are single points at those structures, with more accurate datasets and a cutoff of 600 eV, in r²SCAN+rVV10, rev-vdW-DF2, PBE0-D3(BJ) and r²SCAN. The last lacks long-range dispersion, and any of them may prefer another site or path than the first's. Spin is assumed to be absent. Energies have no zero-point or thermal term, unless they say so.", "cells": "The film is modelled by 6 periodic cells, with no surface, which were chosen from 10 for a low energy and a wide gap. First a learned NEP potential quenched them from the melt at a median of about 0.5 K/ps under 0.3 GPa, and the learned PET-MAD-S 1.6 annealed those. r²SCAN, in an earlier build of our DFT code, then aged each by keeping whichever of over 100 local disturbances lowered it, and r²SCAN+rVV10 relaxed it to zero stress. This case tried 5 of them, with their atoms relaxed again in VASP.", "check_against_measurements": "This case has no verdict of its own. r²SCAN+rVV10's medians, with zero-point energy, were compared with measurements by marks that were set beforehand. For He, Ne, H₂, O₂, Ar and N₂ in plain, melt-quenched amorphous SiO₂ they're 0.07 eV from silica glass's heats of solution on average, and five bind too strongly. That passes the mark of 0.1 eV, but is 64% of their mean size, so it shows little more than that they're small. SiO₂ of ordinary density that was built by bond switching does the same.", "known_errors": "These are in r²SCAN+rVV10, with percentages of the values' mean size. A case's cells scatter by 0.12 eV (33%) on average, as a standard deviation, so a median of five is itself rough. In cells of 22 films, nearly all of light elements, eight k-points, relaxing at the final settings, or single points in a second code (our DFT code) each moved the value by at most 0.006 eV (under 2%) on average, as did eight copies of the cell with one molecule, in the learned potential. A harder search from another seed found a site more than 0.05 eV lower in 1 of 30 cells, by 0.38 eV (57% of that one).", "film_alone": {"atoms_in_a_cell": {"Ge": 34, "S": 68}, "density_g_per_cm3": 2.72, "median_gap_at_Γ_eV": {"r²SCAN+rVV10": 1.5, "rev-vdW-DF2": 1.31, "PBE0-D3(BJ)": 2.79, "r²SCAN": 1.51}}, "definitions": "A cell's energy of solution is that of moving one molecule or atom from the vacuum to the lowest site found in that cell, and is negative where it binds. The gas has to stay whole, with no new covalent bond, though it may bind to a metal's ion, and H₂O, NH₃, HF and H₂ to any cation. The potential relaxed it from dozens of starts in each cell, and r²SCAN+rVV10 from the lowest few of those. A real film also has rare sites that cells so small lack, which could hold the first of a gas more tightly. The gas's vibrations are harmonic, with the film held. One whose force constant is negative or under 0.05 eV/Å² is listed as soft, and is raised to that wherever it's used. The film's strain energy is that of its atoms as they stand, with the gas taken away, minus the relaxed film's. Two of the film's atoms count as bonded up to 0.33 Å beyond their covalent radii's sum, but not a metal to a metal, Si or Ge, nor two cations that only share an edge. A bond is listed as broken or made only if their distance also changes by more than 0.5 Å.", "cells_with_a_value": 5, "median_energy_of_solution_eV": {"r²SCAN+rVV10": -0.2, "rev-vdW-DF2": -0.18, "PBE0-D3(BJ)": -0.24, "r²SCAN": 0.05}, "methods_with_dispersion_agree": {"on_the_sign": true, "spread_eV": 0.06, "as_a_percent_of_r²SCAN+rVV10's": 30}, "r²SCAN+rVV10's_median_with_the_gas's_zero-point_energy_eV": -0.19, "by_cell": {"cell 1": {"energy_above_the_free_gas_eV": {"r²SCAN+rVV10": -0.18, "rev-vdW-DF2": -0.15, "PBE0-D3(BJ)": -0.16, "r²SCAN": 0.08}, "r²SCAN+rVV10": {"zero-point_energy_above_the_free_gas's_eV": 0.01, "gas's_wavenumbers_per_cm": [40, 50, 70], "nearest_contacts_Å": "Kr···Ge 3.41, Kr···S 3.49, Kr···S 3.54, Kr···S 3.61, Kr···S 3.69, Kr···S 3.71", "gas's_Bader_charge": -0.01, "from_its_centre_to_the_untouched_film's_nearest_atom_Å": 3.19, "film's_largest_move_Å": "Ge 0.25", "film's_strain_energy_eV": 0.05, "film's_bonds_changed": "none", "film's_atoms_within_4_Å_of_that_centre": "Ge -1.31 3.08 -0.68; S 0.51 -2.30 -2.57; S -2.11 -2.84 0.04; S 2.48 2.63 0.10; S 3.26 -1.18 1.27; S 0.88 1.55 3.25; S 0.06 -1.97 3.17; Ge -0.29 -3.61 -0.95; S -2.79 2.50 1.09; Ge 1.92 -2.67 2.15"}}, "cell 2": {"energy_above_the_free_gas_eV": {"r²SCAN+rVV10": -0.2, "rev-vdW-DF2": -0.18, "PBE0-D3(BJ)": -0.24, "r²SCAN": 0.05}, "r²SCAN+rVV10": {"zero-point_energy_above_the_free_gas's_eV": 0.01, "gas's_wavenumbers_per_cm": [30, 50, 70], "nearest_contacts_Å": "Kr···S 3.43, Kr···S 3.49, Kr···S 3.56, Kr···S 3.59, Kr···S 3.61, Kr···Ge 3.86", "gas's_Bader_charge": 0.0, "from_its_centre_to_the_untouched_film's_nearest_atom_Å": 3.35, "film's_largest_move_Å": "S 0.15", "film's_strain_energy_eV": 0.03, "film's_bonds_changed": "none", "film's_atoms_within_4_Å_of_that_centre": "S 0.87 1.35 3.03; S 3.39 -0.82 -0.08; S -2.92 -1.63 1.21; S -0.43 2.46 -2.59; S -2.86 -0.80 -2.05; Ge -2.72 -2.61 -0.81; S -0.76 -3.68 -0.98"}}, "cell 3": {"energy_above_the_free_gas_eV": {"r²SCAN+rVV10": -0.07, "rev-vdW-DF2": -0.04, "PBE0-D3(BJ)": -0.13, "r²SCAN": 0.19}, "r²SCAN+rVV10": {"zero-point_energy_above_the_free_gas's_eV": 0.01, "gas's_wavenumbers_per_cm": [40, 50, 80], "nearest_contacts_Å": "Kr···S 3.50, Kr···S 3.53, Kr···S 3.54, Kr···S 3.60, Kr···S 3.63, Kr···Ge 3.75", "gas's_Bader_charge": -0.01, "from_its_centre_to_the_untouched_film's_nearest_atom_Å": 2.97, "film's_largest_move_Å": "S 0.60", "film's_strain_energy_eV": 0.13, "film's_bonds_changed": "none", "film's_atoms_within_4_Å_of_that_centre": "S 0.98 -3.00 -1.51; S 2.33 0.64 2.58; S 0.54 3.46 0.56; S -2.67 -0.13 2.42; S -0.07 -0.06 -3.63; Ge -0.41 -2.17 -3.03; Ge 2.41 2.56 1.42; S -2.45 -1.94 -2.18; S -0.22 -3.02 2.45; Ge -2.29 0.08 -3.21"}}, "cell 4": {"energy_above_the_free_gas_eV": {"r²SCAN+rVV10": -0.31, "rev-vdW-DF2": -0.32, "PBE0-D3(BJ)": -0.33, "r²SCAN": -0.09}, "r²SCAN+rVV10": {"zero-point_energy_above_the_free_gas's_eV": 0.01, "gas's_wavenumbers_per_cm": [30, 30, 40], "nearest_contacts_Å": "Kr···S 3.82, Kr···S 3.83, Kr···S 3.88, Kr···S 3.91, Kr···S 3.98, Kr···S 4.08", "gas's_Bader_charge": -0.01, "from_its_centre_to_the_untouched_film's_nearest_atom_Å": 3.81, "film's_largest_move_Å": "S 0.04", "film's_strain_energy_eV": 0.0, "film's_bonds_changed": "none", "film's_atoms_within_4_Å_of_that_centre": "S 3.06 -1.59 -1.65; S -0.11 -3.50 1.54; S 2.36 2.80 1.27; S -1.29 1.96 -3.13; S -2.40 -0.90 3.04"}}, "cell 5": {"energy_above_the_free_gas_eV": {"r²SCAN+rVV10": -0.33, "rev-vdW-DF2": -0.34, "PBE0-D3(BJ)": -0.34, "r²SCAN": -0.11}, "r²SCAN+rVV10": {"zero-point_energy_above_the_free_gas's_eV": 0.0, "gas's_wavenumbers_per_cm": [20, 30, 30], "nearest_contacts_Å": "Kr···S 3.71, Kr···S 3.97, Kr···S 4.02, Kr···S 4.02, Kr···S 4.04, Kr···S 4.06", "gas's_Bader_charge": 0.0, "from_its_centre_to_the_untouched_film's_nearest_atom_Å": 3.7, "film's_largest_move_Å": "S 0.02", "film's_strain_energy_eV": 0.0, "film's_bonds_changed": "none", "film's_atoms_within_4_Å_of_that_centre": "S -1.15 -0.86 -3.42; S -1.69 -2.34 2.72"}}}, "run_times": ["r²SCAN+rVV10 relaxation and vibrations of the free gas, in VASP (1 atoms): 47 s on 16 vCPUs (AMD EPYC).", "single points in r²SCAN+rVV10, then rev-vdW-DF2, then r²SCAN, then PBE0-D3(BJ), in VASP, 16 runs (1 to 103 atoms): 177 to 8,133 s each on 16 vCPUs (AMD EPYC, Intel Xeon).", "r²SCAN+rVV10 relaxation of the film alone, in VASP, 11 runs (102 atoms): 590 to 2,804 s each on 16 vCPUs (AMD EPYC, Intel Xeon).", "the search for sites and paths with the learned potential PET-MAD-S 1.6, 5 runs (103 atoms): 1,255 to 2,342 s each on 16 vCPUs (AMD EPYC, Intel Xeon).", "r²SCAN+rVV10 relaxation of the gas at a site, in VASP, 18 runs (103 atoms): 470 to 1,537 s each on 16 vCPUs (AMD EPYC, Intel Xeon).", "r²SCAN+rVV10 search for the saddle at a top, in VASP, 25 runs (103 atoms): 1,118 to 6,084 s each on 16 vCPUs (AMD EPYC, Intel Xeon).", "r²SCAN+rVV10 relaxations from both sides of the highest top, in VASP, 7 runs (103 atoms): 2,517 to 6,108 s each on 16 vCPUs (AMD EPYC, Intel Xeon).", "single points in r²SCAN+rVV10, in VASP, 10 runs (102 atoms): 534 to 922 s each on 16 vCPUs (AMD EPYC, Intel Xeon).", "r²SCAN+rVV10 vibrations of the gas in the held film, in VASP, 10 runs (103 atoms): 1,144 to 2,499 s each on 16 vCPUs (AMD EPYC, Intel Xeon)."]}